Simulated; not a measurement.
{"formula": "Ca4Pd2Au3", "space_group": "P-3m1", "property": "Mössbauer parameters", "of": {"nucleus": "197Au"}, "method": {"name": "r²SCAN", "program": "dft", "known_error": "Those of linear gold(I) were 11 to 38% too small, and those of square-planar gold(III) up to 1.9 mm/s off, most of all where the measured one is near zero."}, "notes": ["Spin–orbit coupling is left out, which can move the gradients at and beside Au. In our tests it moved some heavy elements' by next to nothing, and Bi's in Bi₂Se₃ by over half.", "The line was fitted to shifts from −1.47 to +2.45 mm/s, so one outside that range may be further off."], "structure": {"cell": {"a": 4.877, "c": 9.62}, "sites": [["Ca", "2c", 0, 0, 0.3322], ["Ca", "2d", "1/3", "2/3", 0.1133], ["Pd", "2d", "1/3", "2/3", 0.7938], ["Au", "1a", 0, 0, 0], ["Au", "2d", "1/3", "2/3", 0.4969]], "relaxed_in": "r²SCAN", "starting_structure": "a calculated one from the Alexandria database"}, "values": {"sites": {"Au1": {"isomer_shift_mm_per_s": null, "quadrupole_splitting_mm_per_s": -1.1, "Vzz_1e21_V_per_m2": -10.4, "asymmetry": 0, "Vzz_axis": "along c (towards a neighbouring Ca)"}, "Au2": {"isomer_shift_mm_per_s": null, "quadrupole_splitting_mm_per_s": 0.68, "Vzz_1e21_V_per_m2": 6.42, "asymmetry": 0, "Vzz_axis": "along c (towards a neighbouring Pd)"}}}, "ground_state": {"method": "r²SCAN", "program": "dft", "energy_above_hull_meV_per_atom": 113, "magnetic_order": "none"}, "notes_on_the_results": {"notes": ["The parameters are for atoms at rest. Velocities are for the γ ray of 77.3 keV. The splitting has the sign of eQVzz, for the ground level's tabulated quadrupole moment Q of +547 mb (Stone, IAEA, INDC(NDS)-0833, 2021). A site's number counts its element's sites in the structure's order.", "At Au1 the isomer shift comes out as +6.67 mm/s.", "At Au2 the isomer shift comes out as +3.86 mm/s.", "By Löwdin's projections in the DFT code, Au1's d orbitals hold 9.68 electrons, and dxy + dx²−y² − (dxz + dyz)/2 − dz² is 0.00, with z along the axis of Vzz; Au2's d orbitals hold 9.73 electrons, and dxy + dx²−y² − (dxz + dyz)/2 − dz² is −0.01, with z along the axis of Vzz. These counts move charge from anions to cations, so they compare only between sites with like neighbours, and to about 0.03 electron. A positive imbalance makes Vzz more positive, but uneven p orbitals, which aren't counted, often outweigh it.", "The isomer shift is against a source in Pt, from the density at the nucleus by a straight line that is fitted to the measured shifts of 12 sites. It misses those by nearly a fifth of their range, so the shift isn't given as a value."]}, "run_times": {"this_property": ["r²SCAN single point with electric field gradients (9 atoms, 2,601 k-points): 3.9 min on 4 vCPUs (Intel Xeon).", "r²SCAN single point with electric field gradients on a coarser k-mesh as a check (9 atoms, 1,125 k-points): 2.1 min on 4 vCPUs (Intel Xeon).", "r²SCAN single point (9 atoms, 500 k-points): 33 s on 4 vCPUs (Intel Xeon).", "Together these used 26 vCPU-minutes."]}}